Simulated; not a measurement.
{"formula": "Li3ScI6", "space_group": "C2", "property": "band gap", "method": {"name": "HSE06, without phonons or spin–orbit coupling, but for the values that name the coupling", "program": "dft", "known_error": "In our tests on 150 semiconductors to which it gave 1 to 4 eV, HSE06 missed the measured gap by 0.3 eV on average, and was up to about 1 eV too narrow in ionic ones."}, "notes": ["The change that spin–orbit coupling makes to the gap is from HSE06 made self-consistent with it.", "In our tests on 16 gaps under 4 eV, HSE06 with the coupling was 0.2 eV narrower than measured on average, and it can be 1 eV narrower in an ionic crystal.", "Coordinates of k are in the reciprocal axes of the conventional cell."], "values": {"band_gap_eV": 3.37, "gap_type": "indirect", "valence_top_at": "Γ", "conduction_bottom_at": "zone-boundary point k = (0.5, 0.5, −0.5)", "least_direct_gap_eV": 3.43, "least_direct_gap_at": "zone-boundary point k = (0, 1, 0)", "band_gap_with_spin_orbit_eV": 3.0, "least_direct_gap_with_spin_orbit_eV": 3.15}, "structure": {"cell": {"a": 7.272, "b": 12.541, "c": 7.289, "beta": 109.19}, "sites": [["Li", "2a", 0, 0, 0], ["Li", "2a", 0, 0.3429, 0], ["Li", "2b", 0, 0.5143, 0.5], ["Sc", "2a", 0, 0.6711, 0], ["I", "4c", 0.2396, 0.5081, 0.2487], ["I", "4c", 0.244, 0.8337, 0.2419], ["I", "4c", 0.253, 0.1685, 0.2393]], "relaxed_in": "r²SCAN+rVV10", "starting_structure": "a calculated one, made by putting other elements into a structure from the Materials Project or the Crystallography Open Database and relaxing it with the learned potential PET-OMat"}, "ground_state": {"method": "r²SCAN+rVV10", "program": "dft", "energy_above_hull_meV_per_atom": 6, "band_gap_eV": 2.58, "band_gap_with_spin_orbit_eV": 2.25, "magnetic_order": "none"}, "run_times": {"this_property": ["HSE06 single point with band energies, 2 runs (10 atoms): 26 s (36 k-points, bands at 7 k-points) and 36 s (18 k-points, bands at 2 k-points) on 16 vCPUs (Intel Xeon).", "HSE06+SOC single point with band energies (10 atoms, 18 k-points, bands at 2 k-points): 5.4 min on 16 vCPUs (Intel Xeon).", "Together these used 1.7 vCPU-hours."]}}